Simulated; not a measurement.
{"formula": "LaAuSb2", "space_group": "P4/nmm", "property": "relaxed structure and ground state", "method": {"name": "r²SCAN+rVV10", "program": "dft", "spin_orbit_shift_from": {"band gap": "r²SCAN+rVV10+SOC", "formation energy": "r²SCAN+rVV10+SOC"}, "in_general": "The crystal is relaxed with density functional theory in a plane-wave PAW code, using r²SCAN+rVV10, with spin. That is r²SCAN, a meta-GGA functional, with the nonlocal rVV10 term for dispersion forces. DFT starts from a learned potential's guess (PET-MAD or PET-OMat) where that lies near the starting structure, and from the starting structure too where the guess goes far. A few collinear magnetic orders are tried wherever a moment survives, and the relaxation keeps the starting symmetry unless such an order lowers it. All this is at 0 K, for perfectly ordered crystals, without zero-point energy, spin–orbit coupling or a Hubbard U."}, "values": {"volume_Å3_per_atom": 26.06, "density_g_per_cm3": 9.23, "formation_energy_eV_per_atom": -0.874, "cohesive_energy_eV_per_atom": 4.28, "band_gap_eV": 0.0, "formation_energy_with_spin_orbit_eV_per_atom": -0.876, "band_gap_with_spin_orbit_eV": 0.0, "magnetic_order": "none"}, "structure": {"origin_choice": 2, "cell": {"a": 4.436, "c": 10.594}, "sites": [["La", "2c", 0.25, 0.25, 0.2545], ["Au", "2a", 0.75, 0.25, 0], ["Sb", "2b", 0.75, 0.25, 0.5], ["Sb", "2c", 0.25, 0.25, 0.8319]], "relaxed_in": "r²SCAN+rVV10", "starting_structure": "a measured one from the Crystallography Open Database", "before_relaxation": {"space_group": "P4/nmm", "origin_choice": 2, "cell": {"a": 4.436, "c": 10.432}, "sites": [["La", "2c", 0.25, 0.25, 0.2468], ["Au", "2a", 0.75, 0.25, 0], ["Sb", "2b", 0.75, 0.25, 0.5], ["Sb", "2c", 0.25, 0.25, 0.8306]]}}, "measured": ["Measured at an unlisted temperature: a = 4.436 Å and c = 10.432 Å (Journal of Alloys and Compounds 245, 5, 1996; COD 1510213). The relaxed volume is 1.6% larger. In the measured cell, the relaxed fractional coordinates put every atom within 0.08 Å of its measured place."], "notes_on_the_results": {"notes": ["Relaxed LaAuSb₂: space group P4/nmm, 8 atoms in the primitive cell, 26.06 Å³ per atom, 9.23 g/cm³", "Neighbours: La has 8 Sb (4 at 3.27 and 4 at 3.42 Å) and 4 Au at 3.49 Å [distorted cuboctahedron]. Au has 4 Sb at 2.84 Å, 4 Au at 3.14 Å and 4 La at 3.49 Å. Sb1 has 4 Sb at 3.14 Å and 4 La at 3.42 Å. Sb2 has 4 Au at 2.84 Å and 4 La at 3.27 Å.", "Formation energy: −0.874 eV per atom, from double hcp La (space group P6_3/mmc), fcc Au (space group Fm-3m) and rhombohedral Sb (space group R-3m).", "Magnetism: no moments. No lower state came from starting with parallel spins.", "Band gap (r²SCAN+rVV10): none, so it is a metal. Its electrons could fill whole bands, but these overlap the next by at least 1.03 eV. The density of states at the Fermi level, averaged over about 0.1 eV, is 0.24 per eV per atom.", "In r²SCAN+rVV10 it is a metal with spin–orbit coupling and without it. The coupling raises the density of states at the Fermi level by 0.01 per eV per atom, to 0.25.", "In r²SCAN+rVV10 the coupling lowers the formation energy by 0.002 eV per atom, to −0.876."]}, "run_times": {"this_calculation": ["r²SCAN+rVV10 single point, 5 runs (8 atoms): from 9 s (75 k-points, spin-polarised) to 13 s (144 k-points, spin-polarised, light settings) on 4 vCPUs (AMD EPYC), summing to 58 s.", "r²SCAN+rVV10 relaxation, 2 runs (8 atoms): 9 s (192 k-points, 5 steps) and 12 s (432 k-points, 4 steps) on 16 vCPUs (AMD EPYC).", "r²SCAN+rVV10 single point with band energies (8 atoms, 256 k-points, bands at 121 k-points): 10 s on 16 vCPUs (AMD EPYC).", "r²SCAN+rVV10 single point with density of states (8 atoms, 147 k-points, 1,176-point k-mesh for the density of states): 8 s on 16 vCPUs (AMD EPYC).", "r²SCAN+rVV10+SOC single point with density of states (8 atoms, 147 k-points, 1,176-point k-mesh for the density of states): 23 s on 16 vCPUs (AMD EPYC).", "Together these used 20 vCPU-minutes."]}}